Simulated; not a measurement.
{"formula": "CdPdF6", "space_group": "R-3", "property": "point defect", "of": {"defect": "Li on Cd's site"}, "method": {"name": "r²SCAN supercell at one k-point, searched from several starting structures in PBEsol, relaxed in VASP, given its energies by single points in our DFT code, corrected for its size, and set against HSE06's band edges", "program": "VASP 6.6.1 for the supercells' structures, with our DFT code for their energies, our DFT code for the band edges and the permittivity, and pydefect 0.10.1 for the correction", "known_error": "Twenty-four acceptors' levels were 0.26 eV from measured ones on average, and mostly too deep, and localised holes were up to 0.8 eV too deep; formation energies were 0.5 eV off for Schottky and Frenkel pairs, nearly all in halides, and a like calculation of neutral oxygen vacancies was 0.8 eV off. All those tests but the oxygen vacancies' had VASP's energies for the supercells, and not our DFT code's. The cells weren't relaxed again in our DFT code, which would usually change the energies only slightly. A capture's relaxation and emission peak are more sensitive to that."}, "notes": ["Charges from +1 to −1 were calculated, in a supercell of 64 atoms whose images lie 10.2 Å apart. There, at one mean-value k-point, away from Γ, VASP relaxed nine defect structures with PBEsol, and then, with r²SCAN, the best at each charge that the defect held. A relaxation stops, often at its first step in the second functional, once it is predicted to gain under 4 meV more in the first or 8 meV in the second, and that gain is counted. One that runs out of steps may have up to 50 meV left. The size correction (after Kumagai and Oba) uses a static permittivity of 5.4 to 6.2 by axis.", "Only the nearest neighbours are listed, so longer bonds may be left out. In such a compound of Pd, HSE06's gap may be too wide as well as too narrow, and the levels' depths err with it. The edges' error also passes into the formation energies of charged states, and of those with a shallow or localised carrier.", "The remaining notes are on the crystal's structure and ground state.", "In our tests on compounds of Rh, Ir, Pd, Pt or Au with oxygen or a halogen, the gap in r²SCAN was typically 30 to 50% narrower than HSE06's, which may itself be too wide."], "caution": "Some of these results are doubtful; see the notes after them.", "structure": {"cell": {"a": 5.085, "c": 14.476}, "sites": [["Cd", "3a", 0, 0, 0], ["Pd", "3b", 0, 0, 0.5], ["F", "18f", 0.0217, 0.3673, 0.0892]], "relaxed_in": "r²SCAN", "starting_structure": "a calculated one from the Materials Project"}, "values": {"host_band_gap_eV": 4.08, "stable_charges": [0, -1], "further_charges_may_be_stable": true, "transition_levels": [{"charges": "0/-1", "above_valence_band_eV": 1.37, "below_conduction_band_eV": 2.71, "kind": "hole localised at the defect"}], "formation_energy_with_fermi_level_at_valence_band_top_eV": {"0": 1.58, "-1": 2.95}, "formation_energy_with_fermi_level_in_mid_gap_eV": 0.91, "growth_for_these_energies": {"favours_the_defect": "most", "chemical_potentials_from_elements_at_0_K_eV": {"Li": -5.73, "Cd": -5.73}, "in_equilibrium_with": ["F₂ gas at 1000 K and 1 bar", "solid PdF₃ from our own calculations", "solid Li₂PdF₆ from the Materials Project"]}, "unpaired_electrons": {"0": 1, "-1": 0}, "capture_of_a_carrier": {"charge_before": 0, "captures": "electron", "zero_phonon_line_eV": 2.71, "relaxation_energy_eV": 0.72, "mean_phonon_energy_meV": 53, "huang_rhys_factor": 13.5, "classical_barrier_to_nonradiative_capture_eV": 1.38, "emission_peak_if_radiative_eV": 1.99, "emission_width_at_300_K_eV": 0.52}}, "ground_state": {"method": "r²SCAN", "program": "our DFT code", "energy_above_hull_meV_per_atom": 0, "magnetic_order": "none"}, "notes_on_the_results": {"notes": ["Aligned by the mean electrostatic potential, HSE06's valence-band top lies 1.27 eV below r²SCAN's, and its conduction-band bottom 0.51 eV above r²SCAN's, whose gap is 2.31 eV with the supercell's settings. Unless it is said below, a deep level stays put while those edges move, so its depth changes by that edge's shift.", "The formation energies and levels are from single points in our DFT code with r²SCAN, at the same k-point, on the structures that VASP relaxed: the perfect cell's and the defect's at charges of +1, 0 and −1, and also as the trapped hole distorts it. The elements' energies are our DFT code's too, as the chemical potentials are. The structures, the spins, the orbitals that decide which states count and the relaxation that follows a capture are VASP's. So are r²SCAN's own gap and band edges above, and the energy by which the perfect crystal traps a carrier, which therefore compares only roughly with the energies here.", "At the level (0/−1) the hole is localised on and around one Pd (one with 6 F neighbours). Its energy is taken from the orbital that it empties, in the distorted cell with that orbital filled, since r²SCAN would spread it out, and moves with the valence-band top from r²SCAN to HSE06. It isn't known whether the defect can turn positive, since no starting structure put a second hole into the first one's distortion.", "At a charge of −1, it has 6 F at 2.10 to 2.13 Å, where Cd had 6 F at 2.23 Å. At a charge of 0 the defect has the localised hole. 50% of its orbital is on one Pd, with 36% in all on two F nearby. The Pd's 6 bonds to F, of 1.90 to 1.94 Å, shorten by between 0.01 and 0.07 Å.", "At a charge of 0 the defect can capture an electron from the conduction-band bottom, which frees 2.71 eV. The atoms then move, by 3.8 amu^½ Å in mass-weighted distance, and give 0.72 eV to phonons, so the emission peaks at 1.99 eV. Of that relaxation, 0.27 eV is the correction for the cell's size, mostly for the ions' polarisation beyond it. The motion and its forces are only those within the cell. By the forces that set off that motion, the phonons' mean energy is 53 meV, and so the Huang–Rhys factor is 13. That makes the band 0.46 eV wide at half its height in the cold, and 0.52 eV at 300 K. The two states' parabolas cross 1.4 eV up, which is the classical barrier to capture without light. Any error in HSE06's gap passes into these energies. Stiff modes rule the phonons' mean energy, so the Huang–Rhys factor is a lower bound. The electron is taken from its band's edge, though by this method it first traps itself in this crystal, by 0.93 eV, which would lower the zero-phonon line by as much. In our tests in GaN, this method's emission peaks were 0.15 to 0.9 eV too low.", "By this method a hole also traps itself in the perfect crystal, by 0.60 eV, so no more than the rest of its depth binds it to the defect.", "F₂ is taken as no richer than at 1000 K and 1 bar, and all else is at 0 K. With the Fermi level less than 1.13 eV below the conduction-band bottom its energy is below zero, so it would form until it had pushed the Fermi level back."]}, "run_times": {"this_property": ["Our DFT code, r²SCAN single point (8 atoms, 98 k-points): 5 s on 4 vCPUs (Intel Xeon).", "Our DFT code, HSE06 single point with band energies (8 atoms, 98 k-points, bands at 1 k-point): 40 s on 16 vCPUs (Intel Xeon).", "Our DFT code, r²SCAN single point with band energies (8 atoms, 196 k-points, bands at 4 k-points): 10 s on 4 vCPUs (Intel Xeon).", "Our DFT code, r²SCAN DFPT Γ-point phonons, permittivity and Born charges with their ground state (8 atoms, 162 k-points, further k-points of its own for the field's response): 20 s on 16 vCPUs (Intel Xeon).", "pydefect, finite-size charge corrections, 15 runs: 1 to 4 s each on 4 vCPUs (AMD EPYC), summing to 39 s.", "Our DFT code, r²SCAN single point, 5 runs (64 atoms, 1 k-point): from 17 s (charged cell) to 72 s (spin-polarised) on 4 vCPUs (Intel Xeon), summing to 3.3 min.", "Our DFT code, r²SCAN single point with band energies (8 atoms, 196 k-points, bands at 18 k-points): 7 s on 4 vCPUs (Intel Xeon).", "Its runs, timed or not, include those on the perfect crystal, and any on an element, but not those behind its hull of competing phases."]}}